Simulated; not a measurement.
{"formula": "Hg3Se2Br2", "space_group": "C2/m", "property": "relaxed structure and ground state", "method": {"name": "r²SCAN0", "program": "dft", "in_general": "The crystal is relaxed with density functional theory in a plane-wave PAW code, using r²SCAN0, a hybrid of r²SCAN with a quarter of exact exchange, with spin. DFT starts from a learned potential's guess (PET-MAD or PET-OMat) where that lies near the starting structure, and from the starting structure too where the guess goes far. A few collinear magnetic orders are tried wherever a moment survives, and the relaxation keeps the starting symmetry unless such an order lowers it. All this is at 0 K, for perfectly ordered crystals, without zero-point energy, spin–orbit coupling, a Hubbard U or long-range dispersion forces. Here r²SCAN relaxes each crystal first and searches its magnetic orders. r²SCAN0 then relaxes it again on a coarser k-mesh, and its energy is corrected to the usual mesh by the change that r²SCAN shows between the two. In HSE06, where we tested it, that leaves an error of about 2 meV per atom in an insulator, and up to 20 in a metal. Where both functionals give a crystal no moments and a gap of over 0.15 eV, and r²SCAN shows that the coarser mesh displaces its structure, that is corrected in the same way.", "caveats": ["Here k is in the reciprocal axes of the conventional cell. r²SCAN0 is meant for wide gaps. In our tests, those that it put under 5 eV were 0.8 eV too wide on average."]}, "values": {"volume_Å3_per_atom": 30.06, "density_g_per_cm3": 7.26, "formation_energy_eV_per_atom": -0.543, "band_gap_eV": 3.37, "least_direct_gap_eV": 3.51, "magnetic_order": "none"}, "structure": {"cell": {"a": 17.909, "b": 9.542, "c": 9.851, "beta": 90.63}, "sites": [["Hg", "4e", 0.25, 0.25, 0], ["Hg", "4g", 0, 0.2367, 0], ["Hg", "4i", 0.2318, 0, 0.2835], ["Hg", "4i", 0.4772, 0, 0.7286], ["Hg", "8j", 0.1229, 0.224, 0.7044], ["Se", "8j", 0.0161, 0.2384, 0.2531], ["Se", "8j", 0.2376, 0.2603, 0.2534], ["Br", "4i", 0.1231, 0, 0.5104], ["Br", "4i", 0.1265, 0, 0.9762], ["Br", "4i", 0.3793, 0, 0.4728], ["Br", "4i", 0.3761, 0, 0.0175]], "relaxed_in": "r²SCAN0", "starting_structure": "a measured one from the Crystallography Open Database", "before_relaxation": {"space_group": "C2/m", "cell": {"a": 17.529, "b": 9.408, "c": 9.775, "beta": 90.49}, "sites": [["Hg", "4e", 0.25, 0.25, 0], ["Hg", "4g", 0, 0.2354, 0], ["Hg", "4i", 0.227, 0, 0.2855], ["Hg", "4i", 0.4751, 0, 0.7295], ["Hg", "8j", 0.124, 0.2236, 0.7012], ["Se", "8j", 0.0182, 0.2355, 0.2549], ["Se", "8j", 0.2347, 0.264, 0.254], ["Br", "4i", 0.1176, 0, 0.51], ["Br", "4i", 0.1259, 0, 0.9776], ["Br", "4i", 0.3757, 0, 0.4783], ["Br", "4i", 0.3769, 0, 0.025]]}}, "measured": ["Measured at an unlisted temperature: a = 17.529 Å, b = 9.408 Å, c = 9.775 Å and β = 90.49° (Journal of Alloys and Compounds 365, 121, 2004; COD 1532891). The relaxed volume is 4.4% larger. In the measured cell, the relaxed fractional coordinates put every atom within 0.10 Å of its measured place."], "notes_on_the_results": {"notes": ["Relaxed Hg₃Se₂Br₂: space group C2/m, 28 atoms in the primitive cell, 30.06 Å³ per atom, 7.26 g/cm³", "Neighbours: Hg1, Hg2 and Hg4 have 2 Se at 2.51 Å (170 to 180° apart) and 4 Br at 3.05 to 3.61 Å. Hg3 and Hg5 have 2 Se at 2.50 to 2.53 Å (160 to 166° apart), 4 Br at 2.87 to 3.80 Å and 4 Hg at 3.67 to 3.72 Å. Se1 and Se2 have 3 Hg at 2.50 to 2.53 Å. Br1 has 3 Hg (2 at 2.87 and 1 at 2.98 Å). Br2 has 7 Hg at 3.21 to 3.55 Å. Br3 has 5 Hg at 3.05 to 3.26 Å. Br4 has 9 Hg at 3.29 to 3.80 Å.", "Formation energy: −0.543 eV per atom, from bcc Hg (space group Im-3m; r²SCAN0 puts this form 18 meV per atom lower than α-Hg), trigonal Se (space group P3_121) and solid Br₂ (space group Cmce).", "Magnetism: no moments.", "r²SCAN had relaxed the crystal to 30.21 Å³ per atom.", "Band gap (r²SCAN0): 3.37 eV, indirect, from the zone-boundary point k = (1, 0, 0) to Γ. The least direct gap is 3.51 eV, at Γ. On this structure r²SCAN's gap is 1.89 eV, and its least direct gap is 2.01 eV. Here k is in the reciprocal axes of the conventional cell. r²SCAN0 is meant for wide gaps. In our tests, those that it put under 5 eV were 0.8 eV too wide on average."]}, "run_times": {"this_calculation": ["r²SCAN single point, 2 runs (28 atoms): 13 s (50 k-points) and 27 s (18 k-points, spin-polarised) on 16 vCPUs (AMD EPYC).", "r²SCAN single point (28 atoms, 9 k-points): 16 s on 4 vCPUs (AMD EPYC).", "r²SCAN relaxation, 2 runs (28 atoms): 28 s (50 k-points, 2 steps) and 47 s (18 k-points, 8 steps) on 16 vCPUs (AMD EPYC).", "r²SCAN0 relaxation (28 atoms, 9 k-points, 5 steps): 2.4 min on 32 vCPUs (AMD EPYC).", "r²SCAN single point with band energies, 2 runs (28 atoms, 18 k-points): 19 s (bands at 10 k-points) and 26 s (bands at 51 k-points) on 16 vCPUs.", "r²SCAN0 single point with band energies (28 atoms, 15 k-points, bands at 3 k-points): 2.1 min on 32 vCPUs (Intel Xeon).", "Together these used 3.1 vCPU-hours."]}}